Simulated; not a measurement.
{"formula": "YNiZnGe2", "space_group": "I-4m2", "property": "relaxed structure and formation energy", "method": {"name": "r²SCAN", "program": "dft", "known_error": "On alloys and other crystals with few anions or none in our tests, it missed measured formation enthalpies by 0.05 eV per atom and volumes by 1.5% on average. Its competing phases and elements may have used any of our builds. Put on one zero, their energies agreed within 0.13 meV per atom in nine of ten, but about one magnetic run in fifty ended in another state."}, "notes": ["A learned potential took the relaxation's first steps, and DFT finished it. No distortion of lower symmetry was looked for, except any that an order of spins or orbitals brings, so the crystal may be unstable against one.", "The hull is built from a list of measured and predicted phases of these elements, in the same method. Most of those were relaxed by a learned potential and then loosely by DFT, which in a few left the potential's cell as it was.", "In our tests the cohesive energies of 22 transition metals missed by 0.4 eV per atom on average, and a compound carries its elements' errors in proportion.", "The states at the Fermi level are averaged over about 0.1 eV.", "Our list of phases has no other structure of this formula, so none was compared."], "structure": {"cell": {"a": 4.012, "c": 10.41}, "sites": [["Y", "2a", 0, 0, 0], ["Ni", "2c", 0, 0.5, 0.25], ["Zn", "2d", 0, 0.5, 0.75], ["Ge", "4e", 0, 0, 0.3814]], "relaxed_in": "r²SCAN", "before_relaxation": {"source": "a calculated one from the Alexandria database", "space_group": "I-4m2", "cell": {"a": 4.042, "c": 10.533}, "sites": [["Y", "2a", 0, 0, 0], ["Ni", "2c", 0, 0.5, 0.25], ["Zn", "2d", 0, 0.5, 0.75], ["Ge", "4e", 0, 0, 0.3819]]}}, "values": {"formation_energy_eV_per_atom": -0.591, "energy_above_hull_meV_per_atom": 22, "cohesive_energy_eV_per_atom": 4.19, "band_gap_eV": 0.0, "states_at_fermi_level_per_eV_per_atom": 0.22, "unenhanced_sommerfeld_coefficient_mJ_per_K2_per_mol_of_atoms": 0.52, "density_g_per_cm3": 7.1, "volume_Å3_per_atom": 16.75, "magnetic_order": "none", "dimensions_of_bonding": 3, "is_polar": false, "nearest_neighbours_Å": {"Ni–Ge": 2.43, "Zn–Ge": 2.43, "Y–Ge": 3.09}, "neighbours": {"Y": "8 Ge at 3.09 Å, 4 Ni at 3.29 Å and 4 Zn at 3.29 Å", "Ni": "4 Ge at 2.43 Å, 4 Zn at 2.84 Å and 4 Y at 3.29 Å", "Zn": "4 Ge at 2.43 Å, 4 Ni at 2.84 Å and 4 Y at 3.29 Å", "Ge": "2 Ni at 2.43 Å, 2 Zn at 2.43 Å, 1 Ge at 2.47 Å and 4 Y at 3.09 Å"}, "lowest_mixture_of_other_formulas": [{"formula": "Y2Ni3ZnGe4", "space_group": "P-4m2", "share_of_atoms": 0.518, "formation_energy_eV_per_atom": -0.672, "structure_is_from": "Alexandria"}, {"formula": "Y4Zn5Ge6", "space_group": "Cmc2_1", "share_of_atoms": 0.241, "formation_energy_eV_per_atom": -0.639, "structure_is_from": "the Materials Project"}, {"formula": "YNiGe3", "space_group": "Cmmm", "share_of_atoms": 0.161, "formation_energy_eV_per_atom": -0.607, "structure_is_from": "the Materials Project"}, {"formula": "Ni2Zn11", "space_group": "I-43m", "share_of_atoms": 0.08, "formation_energy_eV_per_atom": -0.168, "structure_is_from": "the Materials Project"}], "energy_above_that_mixture_meV_per_atom": 22}, "notes_on_the_results": {"notes": ["The formation energy is relative to hcp Y (ferromagnetic in r²SCAN, unlike the real metal; the moments lower that metal by about 40 meV per Y atom), ferromagnetic fcc Ni, hcp Zn and diamond Ge.", "No lower state came from starting with parallel spins."]}, "run_times": {"relaxation_and_ground_state": ["The learned potential PET-OMat, first guess at the structure, which DFT may not use (5 atoms): 10 s on 4 vCPUs (AMD EPYC).", "r²SCAN single point, 5 runs (5 atoms): from 8 s (400 k-points, light settings) to 12 s (400 k-points, spin-polarised, light settings) on 4 vCPUs (AMD EPYC), summing to 52 s.", "r²SCAN relaxation (5 atoms, 512 k-points, 5 steps): 14 s on 4 vCPUs (AMD EPYC).", "r²SCAN single point with band energies (5 atoms, 512 k-points, bands at 284 k-points): 22 s on 4 vCPUs (AMD EPYC).", "Together these used 6.5 vCPU-minutes."]}}